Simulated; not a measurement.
{"formula": "Zr2Pt2Au", "space_group": "P4/mbm", "property": "relaxed structure and formation energy", "method": {"name": "r²SCAN", "program": "dft", "known_error": "On alloys and other crystals with few anions or none in our tests, it missed measured formation enthalpies by 0.05 eV per atom and volumes by 1.5% on average. Its competing phases and elements may have used any of our builds. Put on one zero, their energies agreed within 0.13 meV per atom in nine of ten, but about one magnetic run in fifty ended in another state."}, "notes": ["A learned potential took the relaxation's first steps, and DFT finished it. No distortion of lower symmetry was looked for, except any that an order of spins or orbitals brings, so the crystal may be unstable against one.", "The values with spin–orbit coupling rest on a further run, with no atom moved. All the others leave it out.", "The hull is built from a list of measured and predicted phases of these elements, in the same method. Most of those were relaxed by a learned potential and then loosely by DFT, which in a few left the potential's cell as it was.", "In our tests the cohesive energies of 22 transition metals missed by 0.4 eV per atom on average, and a compound carries its elements' errors in proportion.", "The states at the Fermi level are averaged over about 0.1 eV.", "The formation energy is relative to ω-Zr (lower in r²SCAN than its usual form), fcc Pt and fcc Au.", "Our list of phases has no other structure of this formula, so none was compared."], "values": {"formation_energy_eV_per_atom": -0.987, "energy_above_hull_meV_per_atom": 81, "cohesive_energy_eV_per_atom": 6.22, "band_gap_eV": 0.0, "states_at_fermi_level_per_eV_per_atom": 0.61, "unenhanced_sommerfeld_coefficient_mJ_per_K2_per_mol_of_atoms": 1.44, "density_g_per_cm3": 13.57, "volume_Å3_per_atom": 18.83, "magnetic_order": "none", "formation_energy_with_spin_orbit_eV_per_atom": -0.982, "band_gap_with_spin_orbit_eV": 0.0, "states_at_fermi_level_with_spin_orbit_per_eV_per_atom": 0.58, "dimensions_of_bonding": 3, "is_polar": false, "nearest_neighbours_Å": {"Zr–Pt": 2.69, "Pt–Au": 2.94}, "neighbours": {"Zr": "6 Pt (2 at 2.69 and 4 at 2.83 Å), 4 Au at 3.25 Å and 2 Zr at 3.35 Å", "Pt": "6 Zr (2 at 2.69 and 4 at 2.83 Å), 1 Pt at 2.76 Å and 2 Au at 2.94 Å", "Au": "4 Pt at 2.94 Å, 8 Zr at 3.25 Å and 2 Au at 3.35 Å"}, "lowest_mixture_of_other_formulas": [{"formula": "ZrPtAu", "space_group": "Cmcm", "share_of_atoms": 0.6, "formation_energy_eV_per_atom": -0.975, "structure_is_from": "Alexandria"}, {"formula": "ZrPt", "space_group": "Cmcm", "share_of_atoms": 0.4, "formation_energy_eV_per_atom": -1.207, "structure_is_from": "the Materials Project"}], "energy_above_that_mixture_meV_per_atom": 81}, "structure": {"cell": {"a": 7.493, "c": 3.355}, "sites": [["Zr", "4g", 0.1707, 0.6707, 0], ["Pt", "4h", 0.3695, 0.8695, 0.5], ["Au", "2b", 0, 0, 0.5]], "relaxed_in": "r²SCAN", "before_relaxation": {"source": "a calculated one from the Alexandria database", "space_group": "P4/mbm", "cell": {"a": 7.56, "c": 3.363}, "sites": [["Zr", "4g", 0.1703, 0.6703, 0], ["Pt", "4h", 0.3698, 0.8698, 0.5], ["Au", "2b", 0, 0, 0.5]]}}, "notes_on_the_results": {"notes": ["No lower state came from starting with parallel or opposed spins."]}, "run_times": {"relaxation_and_ground_state": ["The learned potential PET-MAD, first guess at the structure, which DFT may not use (10 atoms): 9 s on 4 vCPUs (Intel Xeon).", "r²SCAN single point, 13 runs (10 atoms): from 8 s (192 k-points, light settings) to 30 s (192 k-points, spin-polarised, light settings) on 4 vCPUs (AMD EPYC), summing to 4.0 min.", "r²SCAN single point, 3 runs (20 atoms, 96 k-points, spin-polarised, light settings): 10 to 17 s each on 16 vCPUs (AMD EPYC), summing to 39 s.", "r²SCAN relaxation (10 atoms, 192 k-points, 4 steps): 14 s on 4 vCPUs (AMD EPYC).", "r²SCAN relaxation (10 atoms, 450 k-points, 4 steps): 11 s on 16 vCPUs (AMD EPYC).", "r²SCAN single point with band energies (10 atoms, 224 k-points, bands at 138 k-points): 10 s on 16 vCPUs (Intel Xeon).", "r²SCAN single point with density of states (10 atoms, 108 k-points, 864-point k-mesh for the density of states): 20 s on 4 vCPUs (AMD EPYC).", "r²SCAN+SOC single point with density of states (10 atoms, 108 k-points, 864-point k-mesh for the density of states): 22 s on 16 vCPUs (AMD EPYC).", "Together these used 41 vCPU-minutes."]}}